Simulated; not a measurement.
{"material": "amorphous SiO₂/largely crystalline HfO₂ with an oxide layer of 50% P and 50% Zr", "family": "dipole layers between amorphous silica and largely crystalline hafnia", "design": {"dopant": "Zr", "codopant": "P", "share": 50}, "added_cations_1e14_per_cm2": {"P": 3.63, "Zr": 3.63}, "method": "Learned potentials made this structure. NEP89 quenched the two films, and PET-MAD relaxed them, and then, with every mass set to 25 u, melted the middle of the stack at 5000 K, held it at 3200 K for 4.5 ps, cooled it to 1400 K in 9 ps and then to 100 K, and relaxed it. r²SCAN at 500 eV (PAW, Γ point, dipole correction) then relaxed it for up to 12 steps, towards 0.12 eV/Å. Atoms tagged 0 stayed where the potentials put them, and those tagged 2 moved as one body. The undoped stacks' and crystalline oxides' values were calculated beforehand in the DFT code, with the same PAW files. A threshold shift is the vacuum step of a blank, which is the same stack with a layer of HfO₂, less this stack's. In trials with P alone, no chain of bonds joined the silica to the hafnia in 3 of 16 cells. The shift of such a cell is that of two separate faces with the oxide between them, and not of a bonded gate stack.", "check_against_measurements": "This method missed its check: for six elements, differences between mean shifts were 0.32 V off, where 0.25 was allowed and predicting no change gives 0.44. That supports a large change's direction, and not its size. The other quantities are unchecked. No measured shift was compared for P. No measured shift was compared for Zr.", "limits": "There is no silicon channel, gate metal or fixed charge, and the layer was put at the interface by hand. The potentials have no explicit long-range electrostatics. PET-MAD's energies favour large dipoles more than r²SCAN's do, so it probably exaggerates differences between layers. The slab's free faces can set its gap. The melt's height is fixed by an assumed volume for each oxide, which the added thickness mostly repeats.", "note": "This is one small glass. Its step scatters from glass to glass by 0.6 to 1.2 V, depending on the layer, so only the mean of many is a prediction. A state's shares are as the DFT code divides it among the atoms, and another division would give other shares.", "zero_of_the_shifts": "The blank only adds HfO₂ to HfO₂, which should shift nothing, yet its vacuum step lies 0.26 ± 0.05 V from that of the stack with no layer, for an unknown cause. So the zero of these shifts is unsure by about that much, and those from the blank were mostly more negative than the measured ones.", "threshold_shift_of_all_cells_V": {"mean": -0.347, "standard_error": 0.082, "cells": 127, "mean_from_the_stack_with_no_layer": -0.082}, "r2SCAN": {"vacuum_step_hafnia_less_silica_eV": -0.304, "slab_gap_eV": 4.103, "highest_filled_state_shares": {"O": 0.96, "Si": 0.0, "Hf": 0.04, "P": 0.0, "Zr": 0.0}, "lowest_empty_state_shares": {"O": 0.31, "Si": 0.01, "Hf": 0.02, "P": 0.01, "Zr": 0.65}, "threshold_shift_V": -1.487, "largest_force_left_eV_per_angstrom": 0.12, "dopants": {"P": {"effective_coordination_number": 3.98, "oxygen_bond_angstrom": 1.535, "share_of_its_oxygens_on_Si": 0.0, "share_of_its_oxygens_on_Hf": 0.56}, "Zr": {"effective_coordination_number": 4.81, "oxygen_bond_angstrom": 2.047, "share_of_its_oxygens_on_Si": 0.17, "share_of_its_oxygens_on_Hf": 0.39}}, "Si_O_Si_bridges": 47, "oxygens_on_one_Si": 2, "O_O_bonds": 0}, "structure_from_the_learned_potentials": {"cell_angstrom": [10.5, 10.5, 30.0], "elements": "O O Si O Si O Si O O O O Si O Si O O Si O O O O O O Si O O O O Si O O O Si Si Si O O Si O O Si O Si O O Si Si O O Si O Si Si O Si Si O O O O O O O O O O O Si O O Si Si Hf O O Hf O Hf Hf O O O O O O Hf O Hf O O O O O Hf Hf O Hf Hf O O Hf Hf O O Hf Hf Hf O O Hf O Hf O O O O O O Hf Hf O O O Hf O Hf O O O O O O O O O O O O Hf O O O Hf Hf P P Zr O Zr O O O O O P Zr O O Zr O O P O O O O O O O O", "tags": "11100011000100101010111111001111011110100100110001010000101110011011010122222211221222221121222212211121121121211122221212121121112111112112112111111111111111111111111111", "positions_angstrom": [[7.611, 3.082, 10.382], [4.658, 5.59, 12.45], [0.576, 6.199, 11.01], [10.055, 2.446, 9.086], [4.059, 4.326, 6.136], [10.076, 6.903, 7.928], [3.386, 6.129, 11.538], [8.246, 1.459, 12.501], [9.13, 8.247, 6.049], [6.52, 6.773, 7.891], [8.006, 0.011, 5.981], [4.384, 8.856, 10.734], [5.602, 4.932, 6.07], [1.937, 6.441, 5.828], [1.151, 7.253, 9.885], [5.473, 0.71, 6.719], [6.227, 5.36, 12.036], [7.048, 4.171, 8.123], [7.238, 6.598, 12.338], [9.766, 10.467, 7.834], [8.908, 0.314, 10.245], [5.629, 8.106, 10.06], [3.658, 9.634, 9.503], [2.944, 0.59, 9.495], [3.504, 5.421, 10.088], [0.157, 8.023, 15.13], [3.003, 5.303, 5.29], [2.064, 6.485, 7.454], [8.796, 0.072, 11.811], [6.664, 3.84, 12.697], [2.091, 3.32, 9.458], [4.883, 9.451, 17.435], [3.913, 1.186, 6.563], [8.312, 7.544, 11.522], [6.444, 3.884, 9.556], [4.735, 9.903, 11.916], [0.632, 2.387, 11.483], [9.46, 9.825, 6.344], [6.31, 5.24, 10.431], [7.665, 1.368, 8.176], [1.809, 9.397, 6.086], [8.075, 7.656, 9.909], [6.841, 5.403, 7.068], [6.835, 9.361, 8.095], [8.214, 9.087, 12.114], [0.582, 3.242, 10.083], [6.793, 7.977, 8.95], [0.389, 10.054, 5.56], [3.007, 0.001, 5.853], [4.596, 1.021, 11.932], [3.948, 2.685, 5.844], [3.495, 4.103, 9.162], [1.074, 7.456, 8.289], [0.328, 6.162, 5.523], [9.141, 1.09, 8.85], [9.542, 6.713, 6.401], [3.598, 1.454, 10.718], [3.537, 4.511, 7.617], [4.92, 3.317, 9.434], [6.016, 1.52, 11.391], [0.094, 4.766, 10.379], [3.166, 1.264, 8.008], [1.465, 8.93, 7.648], [2.213, 0.497, 12.782], [3.497, 7.725, 11.433], [2.218, 7.992, 5.324], [10.335, 10.492, 12.434], [7.186, 2.496, 11.828], [8.254, 5.712, 6.288], [1.431, 0.356, 10.135], [6.946, 0.243, 7.225], [1.122, 0.847, 11.683], [9.84, 8.803, 24.272], [2.836, 2.306, 22.704], [8.085, 4.71, 24.699], [8.088, 0.896, 23.184], [9.834, 2.308, 22.701], [4.587, 0.896, 23.187], [4.731, 6.041, 17.341], [8.15, 1.481, 20.866], [2.836, 7.554, 22.687], [1.088, 9.948, 24.704], [9.806, 6.919, 11.73], [8.091, 9.952, 24.705], [9.838, 5.026, 22.884], [6.338, 8.805, 24.276], [6.336, 10.28, 22.895], [1.089, 6.141, 23.167], [9.31, 1.139, 15.528], [6.644, 9.37, 19.787], [4.584, 9.951, 24.71], [4.282, 3.457, 20.586], [9.843, 7.554, 22.684], [2.838, 3.559, 24.285], [6.337, 3.562, 24.28], [8.085, 2.266, 24.656], [2.827, 1.927, 20.62], [9.836, 3.56, 24.283], [9.839, 10.28, 22.889], [1.035, 8.798, 19.641], [2.556, 3.731, 16.378], [8.16, 5.391, 19.32], [4.589, 2.264, 24.66], [1.607, 2.334, 17.384], [6.061, 7.526, 20.524], [1.088, 0.895, 23.183], [10.134, 2.452, 20.523], [6.847, 4.008, 19.539], [1.087, 7.505, 24.643], [3.034, 4.978, 20.021], [1.088, 4.704, 24.701], [1.25, 0.477, 17.771], [1.238, 5.273, 16.306], [4.323, 8.826, 20.5], [6.338, 5.027, 22.879], [8.09, 7.512, 24.638], [6.333, 2.307, 22.7], [2.839, 5.024, 22.887], [2.58, 7.815, 20.503], [8.088, 6.145, 23.165], [4.478, 6.236, 21.081], [4.589, 4.708, 24.701], [1.571, 6.15, 20.962], [2.837, 8.802, 24.275], [1.082, 1.073, 21.134], [8.094, 0.229, 19.157], [1.083, 2.261, 24.657], [7.802, 6.475, 20.953], [2.939, 0.644, 19.053], [7.698, 0.181, 17.199], [6.34, 7.557, 22.686], [4.477, 4.573, 15.752], [9.995, 1.182, 18.939], [4.662, 0.995, 21.072], [1.612, 3.447, 20.169], [4.125, 2.01, 16.056], [4.591, 7.511, 24.638], [9.534, 4.207, 19.967], [6.139, 2.573, 20.596], [2.837, 10.279, 22.891], [2.122, 2.934, 14.624], [6.24, 1.319, 19.037], [4.588, 6.143, 23.166], [4.877, 10.316, 19.246], [7.925, 0.493, 15.715], [10.228, 8.538, 18.858], [2.837, 1.116, 14.642], [8.746, 5.901, 14.995], [10.29, 6.477, 16.308], [3.22, 6.787, 18.934], [4.497, 1.775, 13.378], [10.034, 7.068, 18.409], [10.259, 9.412, 17.587], [6.494, 6.241, 16.172], [3.705, 9.005, 16.525], [5.466, 2.937, 15.002], [7.215, 3.921, 15.585], [1.838, 5.889, 12.018], [10.228, 9.869, 14.703], [2.424, 9.263, 17.311], [6.765, 1.304, 15.156], [7.677, 5.326, 15.946], [3.587, 4.493, 18.111], [3.867, 7.488, 16.283], [8.564, 5.282, 17.259], [8.175, 9.65, 14.953], [3.739, 9.758, 15.209], [1.206, 0.286, 15.64], [6.153, 6.53, 18.78], [9.08, 9.001, 19.733]]}, "structure_after_r2SCAN": {"cell_angstrom": [10.5, 10.5, 30.0], "elements": "O O Si O Si O Si O O O O Si O Si O O Si O O O O O O Si O O O O Si O O O Si Si Si O O Si O O Si O Si O O Si Si O O Si O Si Si O Si Si O O O O O O O O O O O Si O O Si Si Hf O O Hf O Hf Hf O O O O O O Hf O Hf O O O O O Hf Hf O Hf Hf O O Hf Hf O O Hf Hf Hf O O Hf O Hf O O O O O O Hf Hf O O O Hf O Hf O O O O O O O O O O O O Hf O O O Hf Hf P P Zr O Zr O O O O O P Zr O O Zr O O P O O O O O O O O", "tags": "11100011000100101010111111001111011110100100110001010000101110011011010122222211221222221121222212211121121121211122221212121121112111112112112111111111111111111111111111", "positions_angstrom": [[7.644, 3.151, 10.379], [4.647, 5.603, 12.43], [0.563, 6.212, 11.006], [10.055, 2.446, 9.086], [4.059, 4.326, 6.136], [10.076, 6.903, 7.928], [3.366, 6.15, 11.535], [8.267, 1.497, 12.483], [9.13, 8.247, 6.049], [6.52, 6.773, 7.891], [8.006, 0.011, 5.981], [4.382, 8.863, 10.721], [5.602, 4.932, 6.07], [1.937, 6.441, 5.828], [1.146, 7.266, 9.883], [5.473, 0.71, 6.719], [6.213, 5.399, 12.01], [7.048, 4.171, 8.123], [7.22, 6.631, 12.322], [9.766, 10.467, 7.834], [8.931, 0.327, 10.252], [5.616, 8.099, 10.042], [3.639, 9.627, 9.492], [2.942, 0.588, 9.489], [3.483, 5.45, 10.079], [0.282, 8.134, 14.904], [3.003, 5.303, 5.29], [2.064, 6.485, 7.454], [8.811, 0.089, 11.826], [6.642, 3.862, 12.663], [2.087, 3.336, 9.45], [5.029, 9.667, 17.315], [3.913, 1.186, 6.563], [8.31, 7.569, 11.518], [6.447, 3.914, 9.561], [4.764, 9.93, 11.874], [0.622, 2.418, 11.476], [9.46, 9.825, 6.344], [6.3, 5.282, 10.409], [7.665, 1.368, 8.176], [1.809, 9.397, 6.086], [8.076, 7.669, 9.902], [6.841, 5.403, 7.068], [6.835, 9.361, 8.095], [8.21, 9.11, 12.093], [0.577, 3.26, 10.074], [6.793, 7.977, 8.95], [0.389, 10.054, 5.56], [3.007, 0.001, 5.853], [4.668, 1.05, 11.848], [3.948, 2.685, 5.844], [3.491, 4.12, 9.171], [1.074, 7.456, 8.289], [0.328, 6.162, 5.523], [9.141, 1.09, 8.85], [9.542, 6.713, 6.401], [3.64, 1.471, 10.662], [3.537, 4.511, 7.617], [4.923, 3.35, 9.442], [6.094, 1.505, 11.274], [0.09, 4.787, 10.355], [3.166, 1.264, 8.008], [1.465, 8.93, 7.648], [2.236, 0.57, 12.74], [3.49, 7.745, 11.434], [2.218, 7.992, 5.324], [10.347, 10.53, 12.447], [7.208, 2.514, 11.797], [8.254, 5.712, 6.288], [1.432, 0.384, 10.129], [6.946, 0.243, 7.225], [1.108, 0.877, 11.675], [9.928, 9.094, 24.109], [2.924, 2.597, 22.541], [8.173, 5.001, 24.536], [8.176, 1.187, 23.021], [9.922, 2.599, 22.538], [4.675, 1.187, 23.024], [4.845, 6.295, 17.177], [8.238, 1.749, 20.717], [2.924, 7.845, 22.524], [1.176, 10.239, 24.541], [9.794, 6.927, 11.722], [8.179, 10.243, 24.542], [9.926, 5.318, 22.722], [6.426, 9.096, 24.113], [6.424, 10.572, 22.732], [1.177, 6.432, 23.004], [9.377, 1.395, 15.45], [6.736, 9.648, 19.714], [4.672, 10.242, 24.547], [4.374, 3.745, 20.42], [9.931, 7.845, 22.522], [2.926, 3.85, 24.122], [6.425, 3.854, 24.117], [8.173, 2.557, 24.493], [2.916, 2.23, 20.469], [9.924, 3.851, 24.12], [9.927, 10.572, 22.726], [1.092, 9.163, 19.297], [2.71, 3.929, 16.256], [8.213, 5.629, 19.158], [4.677, 2.555, 24.498], [1.716, 2.601, 17.321], [6.143, 7.786, 20.375], [1.176, 1.186, 23.02], [10.212, 2.704, 20.368], [6.909, 4.259, 19.348], [1.176, 7.796, 24.48], [3.118, 5.276, 19.879], [1.176, 4.995, 24.538], [1.37, 0.748, 17.673], [1.391, 5.43, 16.066], [4.386, 9.08, 20.327], [6.426, 5.318, 22.716], [8.178, 7.803, 24.475], [6.421, 2.598, 22.537], [2.927, 5.315, 22.724], [2.608, 8.141, 20.294], [8.176, 6.436, 23.002], [4.571, 6.509, 20.918], [4.677, 4.999, 24.538], [1.651, 6.477, 20.795], [2.925, 9.094, 24.112], [1.179, 1.349, 20.966], [8.159, 0.477, 19.024], [1.171, 2.552, 24.494], [7.881, 6.722, 20.782], [3.057, 0.91, 18.926], [7.758, 0.404, 17.075], [6.428, 7.848, 22.523], [4.6, 4.791, 15.607], [10.079, 1.383, 18.8], [4.753, 1.281, 20.912], [1.692, 3.746, 20.034], [4.235, 2.216, 15.959], [4.679, 7.802, 24.475], [9.602, 4.445, 19.765], [6.217, 2.837, 20.443], [2.926, 10.57, 22.728], [2.308, 3.149, 14.479], [6.33, 1.579, 18.889], [4.676, 6.434, 23.003], [4.965, 10.579, 19.11], [8.005, 0.73, 15.6], [10.349, 8.793, 18.445], [2.947, 1.307, 14.516], [8.811, 5.961, 14.771], [10.403, 6.567, 16.021], [3.281, 7.079, 18.782], [4.582, 1.879, 13.24], [10.321, 7.325, 18.017], [10.383, 9.693, 17.178], [6.591, 6.466, 15.961], [3.856, 9.256, 16.386], [5.553, 3.142, 14.872], [7.28, 4.085, 15.559], [1.821, 5.905, 12.017], [10.343, 10.028, 14.808], [2.575, 9.547, 17.153], [6.837, 1.502, 15.012], [7.75, 5.513, 15.79], [3.689, 4.78, 17.968], [3.979, 7.738, 16.132], [8.643, 5.567, 17.095], [8.272, 9.877, 14.853], [3.922, 9.994, 15.065], [1.337, 0.589, 15.554], [6.243, 6.802, 18.609], [9.116, 9.142, 19.249]]}, "run_times": ["melt and quench of 2 cells with the learned potential PET-MAD, 64 runs (170 atoms): 2,089 to 5,265 s each on 4 vCPUs (AMD EPYC, Intel Xeon).", "r²SCAN relaxation, 128 runs (170 atoms): 126 to 1,198 s each on 16 vCPUs (AMD EPYC, Intel Xeon).", "HSE06 single point, 4 runs (170 atoms): 763 to 935 s each on 16 vCPUs (Intel Xeon)."]}